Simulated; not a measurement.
{"material": "amorphous Ta₅₁Mg₂₉Si₁₂Hf₈ oxide", "family": "amorphous high-κ oxides", "design": {"base": "Ta", "second": "Si", "second_percent": 12, "third": "Mg", "third_percent": 29, "fourth": "Hf", "fourth_percent": 8, "nitrogen": 0}, "nominal_atomic_percent": {"Hf": 2.7, "Mg": 9.78, "O": 66.27, "Si": 4.05, "Ta": 17.2}, "method": "One cell of this glass, which learned potentials quenched from the melt and DFT then relaxed. One cell's values scatter about the glass's. Springs kept the hot anions from pairing. So fast a quench leaves more disorder than a real glass has, and the composition may really crystallise or unmix. VASP then calculated the cells in r²SCAN+rVV10 at one k-point, without spin. A cell counts as relaxed if no force is over 0.15 eV/Å. A learned potential proposes how the ions follow a strain or a field, and directions in which it slides are pinned. That can leave one cell's modulus a fifth too high. The moduli are Voigt's averages, an upper bound. Neighbours are counted within 1.32 times the cation's usual distance to its three nearest anions, and their means are over the cations. The mean bond length averages each kind of bond's median. The formation energy is from the elements' crystals and molecules, whose runs had their own cutoff and k-meshes, with no correction. The electrons' responses are plain r²SCAN's. The spectrum is of independent electrons on a finer mesh, with the empty bands raised by HSE06's shift. Tauc's line is fitted where α is 30,000 to 200,000 per cm, and no gap is given where it ends well below the cells' lowest transitions. The index is at 633 nm, from ε∞ in a finite field, with that spectrum's dispersion.", "check_against_measurements": {"summary": "Against measurements on dense films and bulk glasses of oxides and oxynitrides, this method's mean error, and its root-mean-square error in a change, were: density 1% low and 5% (45 cases); Young's modulus 18% low and 21% (29 cases); index 1% high and 3% (34 cases); dielectric constant κ 3% low and 37% (76 cases); Tauc gap 13% low and 23% (31 cases, and 1 with no value). Over amorphous materials of all sorts, they were 1% high and 2% for 50 bond lengths, and 1% high and 13% for 53 coordination numbers. No formation energy or thermal conductivity was compared.", "properties": {"density": {"bar": "met", "least_change_taken_as_resolved": "12%"}, "Young's modulus": {"bar": "missed, with an error in a change of 21% (23% among films), against a bar of 11% and 64% for predicting no change", "least_change_taken_as_resolved": "26%"}, "refractive index": {"bar": "missed, with an error in a change of 4.1% among films, against a bar of 3.5% and 19% for predicting no change", "least_change_taken_as_resolved": "7%"}, "dielectric constant κ": {"bar": "missed, with an error in a change of 37% (45% among films), against a bar of 15% and 90% for predicting no change", "least_change_taken_as_resolved": "57%"}, "Tauc gap": {"bar": "missed, with an error in a change of 23%, against a bar of 9% and 39% for predicting no change", "least_change_taken_as_resolved": "26%"}, "mean bond length": {"bar": "missed, with an error in a change of 2.7% among films, against a bar of 2% and 22% for predicting no change", "least_change_taken_as_resolved": "4%"}, "mean coordination number": {"bar": "missed, with an error in a change of 13% (15% among films), against a bar of 10% and 69% for predicting no change", "least_change_taken_as_resolved": "17%"}}}, "atoms_in_the_cell": {"Hf": 2, "Mg": 10, "O": 69, "Si": 5, "Ta": 18}, "density_g_per_cm3": 6.014, "youngs_modulus_gpa": 83.909, "mean_coordination": 5.143, "mean_bond_length_angstrom": 1.938, "formation_energy_ev_per_atom": -3.034, "bulk_modulus_gpa": 64.14, "shear_modulus_gpa": 32.727, "failures": [], "structure_from_the_learned_potential": {"cubic_cell_side_angstrom": 11.269, "positions_angstrom": {"Hf": [[0.838, 3.489, 2.646], [3.041, 1.222, 3.335]], "Mg": [[5.413, 6.093, 0.498], [6.765, 7.975, 10.153], [5.179, 1.77, 9.088], [8.246, 7.461, 2.089], [7.742, 4.624, 2.673], [9.517, 5.944, 7.845], [1.054, 4.892, 7.855], [9.487, 8.932, 6.54], [2.278, 6.541, 11.039], [5.233, 8.788, 6.854]], "O": [[7.406, 2.638, 3.007], [1.196, 9.977, 2.215], [0.244, 3.678, 4.477], [11.194, 1.072, 5.636], [7.511, 3.417, 0.483], [2.203, 11.09, 4.658], [0.275, 6.607, 0.246], [9.266, 6.922, 6.174], [2.735, 3.247, 3.453], [2.16, 2.863, 0.885], [6.435, 7.891, 8.223], [6.657, 6.779, 5.931], [1.195, 2.134, 9.615], [4.68, 2.564, 2.05], [3.874, 3.192, 8.326], [10.516, 4.454, 7.094], [1.439, 0.101, 7.543], [8.816, 0.573, 9.942], [2.122, 5.808, 6.512], [7.714, 9.377, 2.434], [5.341, 4.418, 10.319], [2.232, 8.048, 1.312], [11.105, 9.659, 9.97], [5.851, 10.217, 5.781], [2.989, 0.291, 1.568], [9.579, 8.302, 8.508], [5.474, 9.526, 10.834], [3.445, 5.419, 1.1], [7.099, 6.132, 10.658], [8.318, 0.39, 4.21], [10.76, 3.543, 1.119], [0.653, 5.577, 2.5], [4.996, 5.793, 7.636], [10.198, 8.151, 2.56], [7.242, 2.835, 8.966], [2.339, 5.197, 9.503], [1.428, 7.652, 4.061], [8.196, 9.124, 10.793], [9.12, 2.95, 4.842], [3.841, 1.093, 6.938], [8.755, 10.572, 7.766], [5.855, 4.951, 2.173], [6.856, 1.944, 5.624], [9.449, 2.004, 7.325], [3.819, 5.621, 3.989], [8.945, 5.717, 1.421], [10.07, 10.964, 2.28], [4.351, 7.09, 10.285], [0.498, 0.495, 0.402], [1.318, 2.93, 7.053], [5.737, 1.597, 10.893], [3.396, 1.035, 9.692], [0.823, 1.365, 2.859], [0.048, 6.455, 8.565], [6.328, 7.698, 1.297], [4.104, 9.56, 8.265], [2.746, 10.034, 11.058], [10.529, 9.895, 4.924], [0.48, 9.028, 6.975], [6.448, 0.162, 1.721], [8.22, 8.738, 4.892], [9.435, 4.744, 10.018], [7.596, 5.429, 8.153], [8.013, 6.312, 3.732], [6.321, 0.699, 7.875], [4.71, 0.996, 4.273], [4.205, 9.469, 2.102], [3.831, 8.0, 5.79], [2.058, 8.018, 9.519]], "Si": [[7.92, 1.986, 4.408], [8.065, 7.093, 5.123], [2.679, 9.762, 1.422], [6.504, 6.434, 7.519], [0.309, 0.093, 1.954]], "Ta": [[2.322, 1.679, 8.047], [10.321, 5.171, 0.375], [6.302, 1.98, 1.263], [7.491, 4.39, 10.102], [9.283, 9.958, 9.594], [2.095, 1.376, 11.099], [4.096, 4.882, 9.021], [10.68, 2.976, 6.022], [0.799, 10.765, 5.811], [0.649, 7.46, 2.347], [3.778, 8.914, 9.883], [9.05, 10.054, 3.616], [5.434, 0.668, 6.003], [5.957, 9.551, 1.413], [2.773, 6.741, 5.117], [4.102, 4.457, 2.502], [8.14, 1.194, 8.287], [0.357, 8.257, 8.676]]}}, "structure_relaxed_by_dft": {"cubic_cell_side_angstrom": 11.209, "positions_angstrom": {"Hf": [[0.81, 3.469, 2.599], [3.03, 1.152, 3.271]], "Mg": [[5.394, 6.155, 0.495], [7.212, 7.957, 9.737], [5.053, 1.635, 8.972], [8.173, 7.377, 2.227], [7.744, 4.535, 2.658], [9.377, 5.746, 7.929], [0.992, 4.886, 7.818], [9.382, 8.899, 6.709], [2.243, 6.479, 10.967], [5.113, 8.773, 6.676]], "O": [[7.38, 2.546, 2.933], [1.204, 9.874, 2.062], [0.299, 3.832, 4.442], [0.06, 1.092, 5.484], [7.526, 3.453, 0.53], [2.202, 10.921, 4.605], [0.18, 6.82, 0.152], [9.136, 6.902, 6.382], [2.718, 3.147, 3.402], [2.14, 2.993, 0.877], [6.245, 7.844, 8.055], [6.58, 6.627, 5.823], [1.129, 2.218, 9.517], [4.641, 2.444, 1.948], [3.816, 3.199, 8.39], [10.395, 4.338, 7.091], [1.479, 0.14, 7.503], [8.901, 0.751, 10.055], [2.064, 5.804, 6.49], [7.698, 9.322, 2.478], [5.376, 4.437, 10.261], [2.31, 7.992, 1.248], [10.985, 9.597, 10.238], [5.939, 10.214, 5.783], [2.908, 0.306, 1.437], [9.249, 8.226, 8.964], [5.476, 9.18, 10.589], [3.46, 5.401, 1.059], [7.107, 6.259, 10.645], [8.316, 0.349, 4.25], [10.607, 3.475, 1.141], [0.583, 5.542, 2.167], [4.834, 5.703, 7.512], [10.136, 8.2, 2.581], [7.543, 2.966, 8.911], [2.21, 5.097, 9.476], [1.369, 7.435, 3.92], [7.904, 9.36, 11.04], [9.15, 2.91, 4.695], [3.943, 1.113, 7.037], [8.746, 10.485, 8.024], [5.852, 4.853, 2.147], [6.831, 2.034, 5.531], [9.478, 1.846, 7.149], [3.779, 5.468, 3.946], [8.907, 5.723, 1.434], [10.021, 10.906, 2.281], [4.188, 6.835, 10.108], [0.436, 0.562, 0.362], [1.346, 2.95, 6.936], [5.842, 1.643, 10.692], [3.319, 1.04, 9.708], [0.844, 1.342, 2.813], [11.126, 6.378, 8.541], [6.267, 7.594, 1.526], [3.956, 9.488, 8.075], [2.816, 9.903, 10.852], [10.497, 9.795, 5.003], [0.212, 9.059, 7.265], [6.509, 0.14, 1.594], [8.21, 8.626, 4.914], [9.391, 4.856, 10.027], [7.42, 5.437, 8.165], [8.135, 6.165, 3.812], [6.429, 0.805, 7.842], [4.667, 0.988, 4.281], [4.303, 9.518, 1.876], [3.767, 7.97, 5.581], [1.973, 7.923, 9.441]], "Si": [[7.921, 1.94, 4.339], [8.06, 6.99, 5.184], [2.755, 9.711, 1.277], [6.334, 6.358, 7.405], [0.307, 0.079, 1.901]], "Ta": [[2.313, 1.753, 8.014], [10.324, 5.193, 0.454], [6.317, 1.947, 1.19], [7.428, 4.459, 10.124], [9.209, 10.067, 9.896], [2.017, 1.488, 11.042], [4.021, 4.945, 9.046], [10.679, 2.959, 5.911], [0.82, 10.688, 5.819], [0.634, 7.517, 2.182], [3.78, 8.747, 9.684], [9.047, 9.937, 3.637], [5.476, 0.724, 5.973], [6.109, 9.432, 1.203], [2.732, 6.621, 5.028], [4.091, 4.352, 2.419], [8.218, 1.276, 8.324], [0.171, 8.155, 8.91]]}}, "run_times": ["melt and quench on the learned potential PET-MAD-S 1.6 (with VASP's single points, to correct its pressure), 6 runs (97 to 104 atoms): 5,384 to 6,916 s each on 4 vCPUs (AMD EPYC).", "r²SCAN+rVV10 relaxation in VASP, 6 runs (97 to 104 atoms): 283 to 1,021 s each on 16 vCPUs (AMD EPYC, Intel Xeon).", "r²SCAN response to a field in VASP, 4 runs (97 to 104 atoms): 1,060 to 1,998 s each on 16 vCPUs (AMD EPYC, Intel Xeon).", "r²SCAN+rVV10 force constants in VASP, 4 runs (97 to 104 atoms): 538 to 1,090 s each on 16 vCPUs (AMD EPYC, Intel Xeon).", "r²SCAN+rVV10 elastic constants in VASP, 6 runs (97 to 104 atoms): 828 to 1,269 s each on 16 vCPUs (AMD EPYC, Intel Xeon).", "HSE06 levels in VASP, 4 runs (97 to 104 atoms): 219 to 363 s each on 16 vCPUs (AMD EPYC).", "r²SCAN optical spectrum in VASP, 4 runs (97 to 104 atoms): 629 to 1,020 s each on 16 vCPUs (AMD EPYC)."]}